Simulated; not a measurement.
{"material": "amorphous SiO₂/largely crystalline HfO₂ with an oxide layer of 75% Ga and 25% Sm", "family": "dipole layers between amorphous silica and largely crystalline hafnia", "design": {"dopant": "Ga", "codopant": "Sm", "share": 25}, "added_cations_1e14_per_cm2": {"Ga": 5.44, "Sm": 1.81}, "method": "Learned potentials made this structure. NEP89 quenched the two films, and PET-MAD relaxed them, and then, with every mass set to 25 u, melted the middle of the stack at 5000 K, held it at 3200 K for 4.5 ps, cooled it to 1400 K in 9 ps and then to 100 K, and relaxed it. r²SCAN in our DFT code at 500 eV (PAW, Γ point, dipole correction) then relaxed it for up to 12 steps, towards 0.12 eV/Å. Atoms tagged 0 stayed where the potentials put them, and those tagged 2 moved as one body. The undoped stacks' and crystalline oxides' values were calculated beforehand in our DFT code, with the same PAW files. A threshold shift is the vacuum step of a blank, which is the same stack with a layer of HfO₂, less this stack's. The learned potential is poor for open 4f shells, so it melted Y in place of Sm, and only the DFT relaxation tells the two apart. There Sm is trivalent, with its 4f electrons held in the core, so their levels are left out of the gap.", "check_against_measurements": "This method missed its check: for six elements, differences between mean shifts were 0.32 V off, where 0.25 was allowed and predicting no change gives 0.44. That supports a large change's direction, and not its size. The other quantities are unchecked. No measured shift was compared for Ga. No measured shift was compared for Sm.", "limits": "There is no silicon channel, gate metal or fixed charge, and the layer was put at the interface by hand. The potentials have no explicit long-range electrostatics. PET-MAD's energies favour large dipoles more than r²SCAN's do, so it probably exaggerates differences between layers. The slab's free faces can set its gap. The melt's height is fixed by an assumed volume for each oxide, which the added thickness mostly repeats.", "note": "This is one small glass. Its step scatters from glass to glass by 0.6 to 1.2 V, depending on the layer, so only the mean of many is a prediction. A state's shares are as our DFT code divides it among the atoms, and another division would give other shares.", "caution": "Some of these results are doubtful; see the notes after them.", "zero_of_the_shifts": "The blank only adds HfO₂ to HfO₂, which should shift nothing, yet its vacuum step lies 0.26 ± 0.05 V from that of the stack with no layer, for an unknown cause. So the zero of these shifts is unsure by about that much, and those from the blank were mostly more negative than the measured ones. This layer's mean shift is negative from the blank and positive from the stack with no layer, so the calculation doesn't show which way it moves a threshold.", "threshold_shift_of_all_cells_V": {"mean": -0.118, "standard_error": 0.086, "cells": 127, "mean_from_the_stack_with_no_layer": 0.145}, "r2SCAN": {"vacuum_step_hafnia_less_silica_eV": -1.613, "slab_gap_eV": 4.209, "highest_filled_state_shares": {"Si": 0.03, "O": 0.94, "Hf": 0.0, "Sm": 0.0, "Ga": 0.02}, "lowest_empty_state_shares": {"Si": 0.04, "O": 0.6, "Hf": 0.15, "Sm": 0.04, "Ga": 0.18}, "threshold_shift_V": -0.171, "largest_force_left_eV_per_angstrom": 0.749, "dopants": {"Ga": {"effective_coordination_number": 4.09, "oxygen_bond_angstrom": 1.866, "share_of_its_oxygens_on_Si": 0.47, "share_of_its_oxygens_on_Hf": 0.53}, "Sm": {"effective_coordination_number": 4.4, "oxygen_bond_angstrom": 2.298, "share_of_its_oxygens_on_Si": 0.22, "share_of_its_oxygens_on_Hf": 0.78}}, "Si_O_Si_bridges": 42, "oxygens_on_one_Si": 12, "O_O_bonds": 0}, "structure_from_the_learned_potentials": {"cell_angstrom": [10.5, 10.5, 29.0], "elements": "Si Si Si O O Si O Si O O O O O Si O Si O Si O O O Si O O Si O O O O O Si Si Si O Si Si O Si O O O O Si O Si O O O O O Si Si O O O Si Si O O O Si O O Si O O O O O O O O O O Hf O Hf Hf Hf O O Hf O O O O O O Hf Hf O Hf Hf O O Hf Hf O O Hf Hf Hf O O O Hf O Hf O Hf Hf O O O O O Hf O O Hf O O O O O O O O O O Hf O O O O O Hf O O Hf O O O Hf O O O O O Sm Ga O O O Ga Sm O Ga Ga O O Ga Ga O", "tags": "01111111100001010101110111110010001100111110011111000000000100001001011121112222112112211221212212122121211122121112112211112121121122212122222111111111111111111111", "positions_angstrom": [[6.223, 4.49, 6.648], [6.132, 4.209, 9.779], [8.502, 2.522, 10.684], [3.954, 3.572, 13.211], [6.489, 8.504, 13.054], [1.322, 5.727, 10.899], [0.952, 5.026, 9.47], [8.06, 3.767, 14.972], [0.18, 5.655, 12.028], [4.187, 0.811, 5.998], [7.568, 8.087, 6.099], [6.368, 3.982, 8.176], [7.666, 4.291, 5.9], [4.893, 8.43, 12.431], [9.73, 7.758, 7.581], [3.503, 0.306, 11.65], [4.166, 2.169, 8.192], [2.514, 7.838, 14.28], [9.373, 4.705, 7.835], [8.921, 1.853, 12.075], [2.478, 1.258, 12.388], [0.044, 9.619, 13.064], [4.89, 8.663, 6.453], [10.419, 0.476, 13.975], [7.69, 8.934, 11.944], [6.422, 5.762, 9.972], [7.785, 7.699, 10.914], [7.197, 10.191, 11.036], [3.679, 10.112, 8.291], [10.27, 10.38, 7.308], [7.472, 0.106, 9.439], [9.988, 9.17, 8.322], [6.169, 7.696, 6.908], [6.127, 0.39, 8.473], [6.432, 7.324, 10.054], [4.133, 4.548, 11.882], [9.416, 6.224, 5.551], [9.2, 7.764, 6.046], [9.736, 3.413, 10.196], [2.68, 5.114, 11.501], [2.772, 9.619, 10.833], [9.053, 4.305, 13.768], [1.414, 8.871, 10.488], [8.571, 9.499, 8.999], [10.389, 3.931, 8.847], [5.176, 7.966, 10.898], [8.293, 1.471, 9.476], [7.151, 3.386, 10.717], [1.601, 7.307, 10.684], [3.649, 7.646, 13.117], [9.216, 4.729, 6.205], [3.746, 9.859, 6.671], [6.428, 7.874, 8.532], [5.076, 3.48, 6.043], [2.205, 9.547, 6.131], [0.645, 10.102, 5.975], [0.906, 2.618, 6.306], [0.977, 9.071, 8.942], [0.717, 1.18, 5.503], [4.686, 3.931, 10.464], [3.995, 2.358, 6.572], [5.842, 6.102, 6.61], [2.51, 2.918, 6.18], [4.596, 0.791, 8.954], [4.454, 1.004, 10.526], [0.59, 2.769, 7.925], [10.373, 3.712, 5.629], [0.286, 9.585, 11.461], [10.183, 8.895, 5.28], [8.824, 2.271, 15.028], [4.521, 10.002, 12.646], [5.192, 5.557, 12.58], [9.691, 4.637, 21.898], [6.145, 8.763, 16.544], [7.795, 4.869, 18.252], [4.16, 5.093, 15.872], [0.942, 0.502, 22.191], [6.191, 8.41, 23.288], [2.687, 3.164, 23.29], [6.191, 9.884, 21.899], [6.222, 6.23, 17.879], [9.765, 1.64, 19.275], [6.19, 1.912, 21.705], [2.848, 6.374, 17.621], [4.443, 1.04, 20.147], [4.439, 1.867, 23.663], [0.94, 1.872, 23.663], [9.276, 3.64, 18.915], [6.187, 1.795, 19.522], [9.69, 3.166, 23.29], [2.692, 9.887, 21.905], [9.439, 7.725, 19.616], [6.187, 3.162, 23.29], [6.548, 3.604, 14.542], [0.94, 7.12, 23.664], [9.694, 8.415, 23.292], [4.779, 7.053, 16.61], [2.691, 1.914, 21.705], [6.008, 6.529, 15.08], [4.44, 0.5, 22.19], [4.438, 5.748, 22.184], [9.64, 0.756, 16.008], [6.194, 7.16, 21.701], [4.404, 5.928, 20.137], [7.936, 1.867, 23.662], [1.096, 9.753, 18.255], [0.429, 1.099, 17.478], [2.668, 1.765, 19.457], [7.941, 7.117, 23.657], [0.94, 5.753, 22.188], [7.491, 9.889, 17.789], [0.936, 4.314, 23.717], [7.925, 6.098, 20.013], [1.084, 8.213, 19.541], [8.442, 1.248, 17.568], [4.439, 4.308, 23.711], [0.526, 6.664, 16.476], [1.091, 5.744, 19.998], [9.696, 1.916, 21.707], [2.691, 8.412, 23.29], [8.568, 9.592, 16.015], [1.264, 8.768, 13.737], [9.71, 6.604, 15.001], [7.924, 0.879, 20.035], [7.939, 4.31, 23.713], [9.587, 6.547, 18.003], [9.693, 9.887, 21.904], [3.376, 3.171, 18.278], [0.933, 0.5, 20.026], [6.19, 4.634, 21.898], [2.764, 6.997, 19.548], [0.893, 8.585, 16.671], [4.442, 7.115, 23.657], [2.689, 7.164, 21.703], [9.701, 7.166, 21.704], [4.402, 8.111, 18.739], [7.939, 5.749, 22.186], [7.462, 8.555, 19.343], [2.687, 4.636, 21.902], [7.94, 0.498, 22.19], [4.442, 9.557, 23.715], [7.939, 9.559, 23.716], [0.943, 9.562, 23.72], [5.979, 7.19, 19.618], [8.228, 4.555, 16.357], [3.307, 1.47, 15.268], [1.001, 3.363, 13.867], [1.775, 6.42, 14.712], [0.983, 2.876, 19.619], [7.713, 7.812, 14.949], [2.958, 4.483, 17.114], [2.873, 0.178, 18.123], [6.479, 3.58, 18.879], [9.543, 9.563, 18.662], [2.687, 2.376, 13.835], [4.213, 0.02, 16.427], [1.048, 4.676, 17.099], [0.473, 4.439, 18.88], [5.262, 4.867, 14.314], [5.883, 0.605, 17.9], [8.937, 8.994, 13.047], [0.174, 5.304, 13.776], [9.944, 2.472, 13.402], [3.446, 8.397, 15.543]]}, "structure_after_r2SCAN": {"cell_angstrom": [10.5, 10.5, 29.0], "elements": "Si Si Si O O Si O Si O O O O O Si O Si O Si O O O Si O O Si O O O O O Si Si Si O Si Si O Si O O O O Si O Si O O O O O Si Si O O O Si Si O O O Si O O Si O O O O O O O O O O Hf O Hf Hf Hf O O Hf O O O O O O Hf Hf O Hf Hf O O Hf Hf O O Hf Hf Hf O O O Hf O Hf O Hf Hf O O O O O Hf O O Hf O O O O O O O O O O Hf O O O O O Hf O O Hf O O O Hf O O O O O Sm Ga O O O Ga Sm O Ga Ga O O Ga Ga O", "tags": "01111111100001010101110111110010001100111110011111000000000100001001011121112222112112211221212212122121211122121112112211112121121122212122222111111111111111111111", "positions_angstrom": [[6.223, 4.49, 6.648], [6.091, 4.197, 9.754], [8.464, 2.5, 10.601], [3.818, 3.412, 13.024], [6.465, 8.41, 13.041], [1.291, 5.729, 10.809], [0.951, 5.043, 9.38], [7.796, 3.533, 14.721], [0.059, 5.727, 11.834], [4.187, 0.811, 5.998], [7.568, 8.087, 6.099], [6.368, 3.982, 8.176], [7.666, 4.291, 5.9], [4.89, 8.418, 12.408], [9.73, 7.758, 7.581], [3.493, 0.268, 11.663], [4.166, 2.169, 8.192], [2.519, 7.783, 14.209], [9.373, 4.705, 7.835], [8.804, 1.669, 11.918], [2.406, 1.084, 12.496], [0.009, 9.483, 12.999], [4.89, 8.663, 6.453], [10.323, 0.356, 13.89], [7.66, 8.854, 11.931], [6.284, 5.756, 9.956], [7.75, 7.621, 10.895], [7.174, 10.12, 11.015], [3.679, 10.112, 8.291], [10.27, 10.38, 7.308], [7.461, 0.085, 9.43], [9.988, 9.17, 8.322], [6.169, 7.696, 6.908], [6.127, 0.39, 8.473], [6.389, 7.304, 10.034], [4.034, 4.446, 11.742], [9.416, 6.224, 5.551], [9.2, 7.764, 6.046], [9.751, 3.371, 10.196], [2.553, 4.973, 11.437], [2.783, 9.592, 10.828], [8.657, 4.05, 13.412], [1.441, 8.83, 10.46], [8.571, 9.499, 8.999], [10.389, 3.931, 8.847], [5.162, 7.998, 10.864], [8.231, 1.481, 9.384], [7.141, 3.406, 10.687], [1.716, 7.272, 10.622], [3.628, 7.629, 13.011], [9.216, 4.729, 6.205], [3.746, 9.859, 6.671], [6.428, 7.874, 8.532], [5.076, 3.48, 6.043], [2.205, 9.547, 6.131], [0.645, 10.102, 5.975], [0.906, 2.618, 6.306], [0.977, 9.071, 8.942], [0.717, 1.18, 5.503], [4.623, 3.854, 10.344], [3.995, 2.358, 6.572], [5.842, 6.102, 6.61], [2.51, 2.918, 6.18], [4.596, 0.791, 8.954], [4.407, 1.006, 10.535], [0.59, 2.769, 7.925], [10.373, 3.712, 5.629], [0.281, 9.498, 11.411], [10.183, 8.895, 5.28], [8.66, 2.116, 14.911], [4.529, 9.998, 12.672], [5.099, 5.391, 12.478], [9.497, 4.126, 21.654], [6.205, 8.113, 16.603], [7.637, 4.45, 17.99], [4.017, 4.676, 15.794], [0.748, -0.009, 21.947], [5.997, 7.899, 23.044], [2.493, 2.652, 23.046], [5.997, 9.373, 21.655], [5.989, 5.706, 17.686], [9.583, 1.246, 19.082], [5.996, 1.4, 21.461], [2.552, 6.079, 17.343], [4.263, 0.496, 19.906], [4.245, 1.356, 23.419], [0.746, 1.361, 23.419], [9.164, 3.205, 18.536], [5.988, 1.331, 19.286], [9.496, 2.654, 23.046], [2.498, 9.376, 21.66], [9.322, 7.198, 19.358], [5.993, 2.651, 23.046], [6.269, 3.242, 14.417], [0.746, 6.609, 23.42], [9.5, 7.904, 23.048], [4.537, 6.659, 16.5], [2.497, 1.403, 21.461], [5.701, 6.267, 14.894], [4.246, -0.011, 21.946], [4.244, 5.237, 21.94], [9.346, 0.49, 15.883], [6.0, 6.649, 21.457], [4.219, 5.436, 19.9], [7.742, 1.356, 23.417], [0.892, 9.291, 18.018], [0.203, 0.673, 17.28], [2.488, 1.29, 19.289], [7.747, 6.606, 23.413], [0.746, 5.242, 21.943], [7.342, 9.416, 17.672], [0.742, 3.803, 23.473], [7.768, 5.569, 19.754], [0.94, 7.782, 19.333], [8.197, 0.9, 17.438], [4.245, 3.797, 23.467], [0.675, 6.198, 16.239], [0.89, 5.28, 19.75], [9.502, 1.405, 21.463], [2.497, 7.901, 23.046], [8.367, 9.301, 15.825], [1.249, 8.702, 13.69], [9.77, 6.188, 14.777], [7.702, 0.362, 19.786], [7.745, 3.798, 23.469], [9.529, 6.062, 17.737], [9.499, 9.376, 21.659], [3.42, 2.584, 18.134], [0.728, 0.048, 19.795], [5.996, 4.123, 21.654], [2.584, 6.503, 19.293], [0.744, 8.15, 16.446], [4.248, 6.604, 23.413], [2.495, 6.653, 21.459], [9.507, 6.655, 21.46], [4.24, 7.65, 18.575], [7.745, 5.238, 21.942], [7.342, 8.048, 19.222], [2.493, 4.125, 21.658], [7.746, -0.013, 21.946], [4.248, 9.046, 23.471], [7.745, 9.048, 23.472], [0.749, 9.051, 23.476], [5.812, 6.719, 19.387], [7.966, 4.473, 16.012], [2.916, 2.064, 15.422], [0.711, 3.282, 13.594], [1.941, 6.334, 14.617], [0.833, 2.455, 19.385], [7.638, 7.29, 14.94], [2.859, 3.54, 16.65], [2.641, -0.194, 17.837], [6.409, 3.078, 18.613], [9.372, 9.047, 18.397], [2.408, 2.465, 13.663], [3.932, 0.098, 16.168], [1.031, 4.113, 16.812], [0.363, 3.997, 18.55], [5.054, 4.605, 14.194], [5.681, 0.162, 17.621], [8.936, 8.853, 12.977], [-0.253, 5.013, 13.413], [9.759, 2.167, 13.309], [3.45, 8.373, 15.449]]}, "notes_on_the_results": {"known_limit": "Where our DFT code holds a lanthanide's 4f shell in the core, it uses pslibrary's PAW files with an added f projector. That projector was set by agreement with VASP, so a repeat in VASP isn't wholly independent. "}, "run_times": ["melt and quench of 2 cells with the learned potential PET-MAD, 64 runs (164 atoms): 2,119 to 5,181 s each on 4 vCPUs (AMD EPYC, Intel Xeon).", "r²SCAN relaxation in our DFT code, 128 runs (164 atoms): 123 to 855 s each on 16 vCPUs (AMD EPYC, Intel Xeon).", "HSE06 single point in our DFT code, 4 runs (164 atoms): 440 to 937 s each on 16 vCPUs (AMD EPYC, Intel Xeon)."]}